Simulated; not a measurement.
{"formula": "Ga2SnGeS6", "space_group": "Fdd2", "property": "relaxed structure and ground state", "method": {"name": "revPBE", "program": "dft", "in_general": "The crystal is relaxed with density functional theory in a plane-wave PAW code, using revPBE, a GGA functional, with spin. DFT starts from a learned potential's guess (PET-MAD or PET-OMat) where that lies near the starting structure, and from the starting structure too where the guess goes far. A few collinear magnetic orders are tried wherever a moment survives, and the relaxation keeps the starting symmetry unless such an order lowers it. All this is at 0 K, for perfectly ordered crystals, without zero-point energy, spin–orbit coupling, a Hubbard U or long-range dispersion forces."}, "values": {"volume_Å3_per_atom": 26.87, "density_g_per_cm3": 3.23, "formation_energy_eV_per_atom": -0.467, "band_gap_eV": 0.97, "least_direct_gap_eV": 0.97, "magnetic_order": "none"}, "structure": {"cell": {"a": 7.405, "b": 46.693, "c": 12.435}, "sites": [["Ga", "16b", 0.0062, 0.1839, 0], ["Ga", "16b", 0.0317, 0.1329, 0.2219], ["Sn", "16b", 0.044, 0.3259, 0.0716], ["Ge", "8a", 0, 0, 0.3063], ["Ge", "8a", 0, 0, 0.797], ["S", "16b", 0.0015, 0.0397, 0.2058], ["S", "16b", 0.0056, 0.3704, 0.9095], ["S", "16b", -0.0043, 0.1454, 0.8935], ["S", "16b", 0.0075, 0.2544, 0.1626], ["S", "16b", 0.0072, 0.0386, 0.6861], ["S", "16b", 0.1041, 0.1792, 0.1732]], "relaxed_in": "revPBE", "starting_structure": "a calculated one from the Materials Project", "before_relaxation": {"space_group": "Fdd2", "cell": {"a": 7.259, "b": 45.747, "c": 12.06}, "sites": [["Ga", "16b", 0.0099, 0.183, 0], ["Ga", "16b", 0.0344, 0.1339, 0.2278], ["Sn", "16b", 0.0325, 0.3236, 0.0823], ["Ge", "8a", 0, 0, 0.3041], ["Ge", "8a", 0, 0, 0.7956], ["S", "16b", 0.0023, 0.0402, 0.2004], ["S", "16b", 0.0024, 0.3684, 0.9187], ["S", "16b", 0.0046, 0.1435, 0.8942], ["S", "16b", 0.0065, 0.2548, 0.1655], ["S", "16b", 0.0135, 0.0392, 0.6837], ["S", "16b", 0.0911, 0.1813, 0.1804]]}}, "notes_on_the_results": {"notes": ["Relaxed Ga₂SnGeS₆: space group Fdd2, 40 atoms in the primitive cell, 26.87 Å³ per atom, 3.23 g/cm³", "Neighbours: Ga1 and Ga2 have 4 S at 2.24 to 2.39 Å [GaS₄, with angles of 97 to 122°]. Sn has 4 S (1 at 2.83, 2 at 2.91 and 1 at 3.12 Å) [SnS₄, all to one side, with angles of 75 to 142°; 2 more S at 3.47 to 3.53 Å]. Ge1 and Ge2 have 4 S at 2.24 to 2.33 Å [GeS₄ tetrahedron, angles 103 to 118°]. S1 and S5 have 1 Ge at 2.24 to 2.27 Å, 1 Ga at 2.32 to 2.39 Å (Ge–S–Ga 102 to 108°) and 1 Sn at 2.83 to 3.12 Å. S2 and S6 have 2 Ga at 2.28 to 2.35 Å (104 to 105° apart) and 1 Sn at 2.91 Å. S3 has 2 Ga at 2.24 and 2.28 Å (104° apart). S4 has 2 Ge at 2.31 and 2.33 Å (106° apart). The shortest Ga–Sn distance is 3.48 Å, Ga–Ga 3.55 Å, Ga–Ge 3.62 Å, Ge–Ge 3.70 Å and Sn–Ge 3.87 Å.", "DFT ends in this structure both from the starting structure and from a learned potential's guess.", "Formation energy: −0.467 eV per atom, from α-Ga (space group Cmce), grey Sn (space group Fd-3m), Ge (space group Fd-3m) and orthorhombic S₈ (space group Fddd).", "Magnetism: no moments survive from a start with parallel spins.", "Band gap (revPBE): 0.97 eV, direct, at Γ."]}, "run_times": {"this_calculation": ["The learned potential PET-MAD, first guess at the structure, which DFT may not use (40 atoms): 12 s on 4 vCPUs (Intel Xeon).", "revPBE single point, 2 runs (40 atoms, 15 k-points, spin-polarised): 2.4 min each on 4 vCPUs (Intel Xeon).", "revPBE single point (40 atoms, 36 k-points): 24 s on 16 vCPUs (Intel Xeon).", "revPBE relaxation, 3 runs (40 atoms): from 15 s (21 k-points, 2 steps) to 53 s (15 k-points, 9 steps) on 16 vCPUs, summing to 93 s.", "revPBE single point with band energies, 2 runs (40 atoms, 35 k-points): 26 s (bands at 4 k-points) and 33 s (bands at 32 k-points) on 16 vCPUs.", "Together these used 67 vCPU-minutes."]}}